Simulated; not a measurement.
{"formula": "ErCo3Si2", "space_group": "Imma", "property": "optical response and colour of a metal", "method": {"name": "r²SCAN", "program": "our DFT code", "known_error": "In our tests on 21 metals, its reflectance near 633 nm missed the measured one by 4 percentage points in the median, but by 19 to 28 in copper, TiN and AuAl₂, and in an earlier test by 38 in VN."}, "notes": ["The spectrum is that of independent particles, without local fields or spin–orbit coupling. The free electrons' damping isn't calculated, but taken as 0.1 eV. The transitions between bands are smeared by 0.1 eV, and their lifetimes, which would smooth peaks and dips, are left out.", "A reflectance is a flat surface's at normal incidence, and the colour is that of its mirror reflection in daylight. They and ε are means over polarisations. The film is free-standing and has that mean ε, and the sunlight is AM1.5G. The sphere is far smaller than the wavelength, and a value for a range is a mean over photon energy.", "The 4f electrons of Er are held in the core, so every transition from or to them is missing.", "The lowest plasmon is taken as the first energy at which ε₁ rises through zero with an ε₂ under 2, or under 5 if that zero is sharp. The strongest peak of energy loss can lie far higher. Over 8 eV ε₁ often grazes zero, so the plasmon can be many eV wide, and another zero could have counted. Its energy hasn't been tested against measurement.", "The remaining notes are on the crystal's structure and ground state.", "Er is calculated as trivalent, with its 4f electrons held in the core, so their moment and levels are left out. Its PAW file is pslibrary's, regenerated with an added f projector that was set by agreement with VASP.", "r²SCAN puts the magnetic metals Cr, Fe and Co too low in energy beside many of their compounds, so one that has been made can seem unstable, most of all where that element is among its competing phases."], "values": {"unscreened_plasma_energy_of_free_electrons_eV": 2.72, "least_unscreened_plasma_energy_over_polarisations_eV": 1.84, "polarisation_of_plasmon_and_onset": "along a", "lowest_plasmon_eV": 19.54, "interband_onset_eV": null, "reflectance_percent": {"450 nm": 42, "550 nm": 47, "633 nm": 53, "650 nm": 53}, "permittivity_at_633_nm": {"ε1": -0.53, "ε2": 18}, "interband_ε2": {"0.5 eV": 62, "0.75 eV": 39, "1 eV": 32, "1.25 eV": 28, "1.5 eV": 26, "2 eV": 17, "3 eV": 11, "5 eV": 9.2}, "plasmonic_quality_−ε1/ε2_at_633_nm": 0.03, "colour_CIELAB": {"L*": 75, "a*": 3, "b*": 5, "C*": 6}, "sunlight_absorbed_by_an_opaque_piece_percent": 47, "daylight_through_a_10_nm_film_percent": 30, "width_of_hyperbolic_range_eV": 0.0, "absorption_of_a_small_sphere_in_water_um2_per_um3": {"400 to 700 nm": 16, "700 to 1350 nm": 5.3}, "mean_interband_ε2_from_800_to_2500_nm": 35}, "structure": {"cell": {"a": 6.781, "b": 8.943, "c": 5.183}, "sites": [["Er", "4e", 0, 0.25, 0.715], ["Co", "4c", 0.25, 0.25, 0.25], ["Co", "8f", 0.2786, 0, 0], ["Si", "8h", 0, 0.08, 0.2028]], "relaxed_in": "r²SCAN", "starting_structure": "a calculated one from the Materials Project"}, "ground_state": {"method": "r²SCAN", "program": "our DFT code", "energy_above_hull_meV_per_atom": 15, "magnetic_order_without_4f_moments": "none"}, "notes_on_the_results": {"notes": ["The free electrons' plasma energy is 2.72 eV (3.9 along a, 1.8 along b and 2.0 along c). The plasmon is given for light polarised along a, where the crystal conducts best. That polarisation's ε₁ first rises through zero at 0.95 eV, but with an ε₂ of 34 that is too damped to count as a plasmon. The lowest zero that is sharp, or has little loss, is the plasmon at 19.54 eV.", "Up to 8 eV, the mean ε₂ of the transitions between bands has a local peak of 9.5 at 5.3 eV. For light polarised along a, the ε₂ of the transitions between bands is already over 1 at 0.3 eV, the lowest energy that is looked at, so no onset is given. A clear window, in which it stays under 1 just above the plasmon, is looked for only where the plasmon lies under 5 eV.", "At 633 nm, by axis, ε is −7.1 + 20i along a, 2.4 + 15i along b and 3.1 + 18i along c. Depending on the polarisation, it reflects 61% along a, 47% along b and 50% along c, a contrast of 15 points by the unrounded values.", "The absorption of a small sphere of it in water has no strong, clear peak between 0.5 and 5 eV, but rises to 39 μm² per μm³ by 5 eV. The sphere's plasmon needs ε₁ near −3.5 and a small ε₂.", "From 1.27 eV to 4.14 eV, ε₁ is negative for one polarisation and positive for another, and that is the widest of several such stretches. But to count as hyperbolic it has to be larger in size than ε₂ in both, and no such range is 0.05 eV wide. Within that stretch it comes nearest at 1.58 eV, where ε is −11 + 31i along a, 2.3 + 22i along b and 7.3 + 20i along c."]}, "run_times": {"this_property": ["Our DFT code, r²SCAN single point with independent-particle optics (12 atoms, 500 k-points, 90 empty bands): 43 min on 4 vCPUs (AMD EPYC)."]}}